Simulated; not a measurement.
{"formula": "ZnAlCrS4", "space_group": "Imma", "property": "orbital make-up of the electronic states", "method": {"name": "r²SCAN, with Löwdin's projections of the states", "program": "our DFT code", "known_error": "In our tests on 61 crystals, our DFT code and VASP agreed within 0.05 eV on a centre and 1 point on a share nine times in ten, but another choice of orbitals often changes a share by 10 to 60% of itself, and typically moves a centre by 0.1 eV, or by 0.3 for an early metal's d and 0.7 for a metal's p."}, "notes": ["Our DFT code projects the states on free atoms' orbitals, made orthogonal by Löwdin's method, and our own script averages over energy, so counts and shares are approximate.", "A shell's centre is the mean energy of the middle 80% of its filled states, over all its element's atoms, and its marks are the means around their 10% and 90% points. Its count includes its share of the bonds, so a formally empty shell has one too.", "In our tests against measurement (in arXiv:1505.05245 and arXiv:2007.11150), r²SCAN put the d states of Zn and Cd 1.6 to 3.2 eV too high.", "Energies are from the valence-band top, and states are counted down to −17 eV. A shell may have gaps between its marks, so its centre is a mean and needn't be a level. Weight in a distant band can pull a mark far out, and the centre too.", "The shares of the highest filled and the lowest empty state are means over any states that are degenerate with them. Those within 0.3 eV can differ, since a flatter band nearby can outweigh that state.", "The rest of the states lies in shells that aren't named, such as most elements' outer s, or in no orbital, as between the atoms. Most metals' empty p shells aren't projected on, so their neighbours' counts and shares take in part of that weight.", "The remaining notes are on the crystal's structure and ground state.", "r²SCAN can choose the wrong magnetic order, or give one to a crystal that really has none."], "caution": "The crystal's structure or ground state is in some doubt; see the notes after the results.", "structure": {"cell": {"a": 7.068, "b": 7.078, "c": 10.013}, "sites": [["Zn", "4e", 0, 0.25, 0.6262], ["Al", "4c", 0.25, 0.25, 0.25], ["Cr", "4a", 0, 0, 0], ["S", "8h", 0, 0.0191, 0.2406], ["S", "8i", 0.2317, 0.25, 0.0099]], "relaxed_in": "r²SCAN", "starting_structure": "a calculated one from the Materials Project"}, "values": {"filled_shells": {"Zn 3d": {"electrons_per_atom": 10.0, "centre_eV": -6.43, "lower_mark_eV": -6.7, "upper_mark_eV": -5.5}, "Al 3p": {"electrons_per_atom": 1.7, "centre_eV": null, "lower_mark_eV": null, "upper_mark_eV": -1.8}, "Cr 3d": {"electrons_per_atom": 4.7, "centre_eV": -1.87, "lower_mark_eV": -5.1, "upper_mark_eV": -0.6}, "S 3p": {"electrons_per_atom": 4.8, "centre_eV": -2.72, "lower_mark_eV": -5.5, "upper_mark_eV": -0.8}}, "shares_within_0.3_eV_of_the_valence_band_top_percent": {"S 3p": 78, "Cr 3d": 16, "Zn 3d": 2, "Al 3p": 2, "the rest": 3}, "shares_within_0.3_eV_of_the_conduction_band_bottom_percent": {"Cr 3d": 60, "S 3p": 23, "Al 3p": 1, "the rest": 17}, "shares_of_the_highest_filled_state_percent": {"S 3p": 96, "Zn 3d": 2, "the rest": 2}, "shares_of_the_lowest_empty_state_percent": {"Cr 3d": 69, "S 3p": 6, "Al 3p": 1, "the rest": 25}}, "ground_state": {"method": "r²SCAN", "program": "our DFT code", "energy_above_hull_meV_per_atom": 0, "magnetic_order": "antiferromagnetic"}, "notes_on_the_results": {"notes": ["Part of Al 3p lies far down, among the s bands, which pull its lower mark down to −13.2 eV, and can pull its centre too, which comes out at −7.37 eV, so neither is given as a value.", "The remaining notes are on the crystal's structure and ground state.", "Without a U, the gap in r²SCAN of a compound with moments on an open d shell can be several times too narrow."]}, "run_times": {"this_property": ["Our DFT code, r²SCAN single point with density of states (28 atoms, 48 k-points, 384-point k-mesh for the density of states, spin-polarised): 1.8 min on 16 vCPUs (AMD EPYC)."]}}